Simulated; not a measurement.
{"reaction": "Sb(iBu)3 → Sb(iBu)2 + iBu", "what": "Loss of iBu from triisobutylantimony as a radical, in the gas", "ligands": {"iBu": "isobutyl"}, "about": "Each species is calculated as one uncharged molecule in vacuum, in its lowest form found, whatever its form in a real solid, liquid or vapour. Molecules are chosen to fill series, and some have never been made.", "series": ["Loss of iBu from M(iBu)3 as a radical, in the gas", "Loss of X from SbX3 as a radical, in the gas", "Loss of iBu from Sb(iBu)Z2 as a radical, in the gas"], "method": {"program": "The DFT code, in Gaussian basis sets, with all electrons and scalar relativity (X2C).", "structures": "Shapes, conformers and spins were searched with the learned potential OrbMol-v2. The lowest few of each spin were then relaxed in PBE0-D3(BJ), which also gave the harmonic vibrations. That used x2c-TZVPPall on C and H, and the energies' basis on other atoms.", "energies": "Single points on those structures, each with a search for lower electronic states, in x2c-TZVPPall (quadruple zeta from K on) with added diffuse functions, and with no counterpoise correction. Open shells are unrestricted, and so is a singlet where that lowers it. Each species has the spin that is lowest in ωB97M-V, which is the main method. ωB97M(2) is a double hybrid.", "CCSD(T)": "On restricted Hartree–Fock orbitals, in x2c-TZVPPall, plus MP2's change on going to x2c-QZVPPall with added diffuse functions. Hf to Hg instead have cc-pwCVTZ-PP and cc-pwCVQZ-PP, with core potentials. The valence is correlated, with any shells just under it, and the rest is frozen. It isn't extrapolated to a complete basis.", "thermal_terms": "An ideal gas at 1 bar, of rigid rotors with PBE0-D3(BJ)'s unscaled harmonic vibrations. The entropy of modes under about 100 cm⁻¹ is damped by Grimme's formula. Only one conformer counts, so entropies and free energies of floppy molecules are rough. All the methods share these terms, and the spin–orbit shift.", "charges_and_bond_orders": "Intrinsic charges and spin populations come from the DFT code's own form of intrinsic atomic orbitals, and bond orders are Wiberg–Mayer indices in similar orbitals.", "spin_orbit_coupling": "Its shift is that of self-consistent two-component PBE0, in a triple-zeta basis with spin–orbit core potentials on heavy atoms. A light degenerate radical has its first-order lowering instead, and a free F, Cl or Br atom has its hydride's shift plus that lowering (an atom's from the DFT code's built-in PBE atom)."}, "check_against_measurements": "On 36 measured main-group bond enthalpies (nearly all to H, halogens or alkyls, and none of them to Ga or In), ωB97M-V is off by a mean of 10 kJ/mol (3.1%), and passes the marks that were set beforehand. Its changes between like molecules are 18% off, and 40 of the 40 clear ones have the right sign. The other methods' mean errors are PBE0-D3(BJ) 4.7% on 39, r²SCAN-D4 5.4% on 39, ωB97M(2) 3.3%, CCSD(T) 3.3% on 38. Cases that the two ωB97M functionals were probably fitted to don't count for those.", "check_of_the_search": "Of 139 random reactions that were searched again, with 2.5 times the effort and other random starts, 0 of 263 species and 2 of 32 saddles came out over 4 kJ/mol lower. The largest fall in a barrier was 41 kJ/mol (13%). The reaction enthalpies moved by a mean of 0.1 kJ/mol (0.04%). That leaves out 1 whose repeat hadn't ended.", "products_less_reactants": {"enthalpy_at_298_K_kJ_per_mol": {"ωB97M-V": 239.3, "PBE0-D3(BJ)": 231.9, "r²SCAN-D4": 214.4, "ωB97M(2)": 246.7, "CCSD(T)": 242.0}, "agreement": "The 5 values agree on its sign. They span 32 kJ/mol, or 14% of ωB97M-V's.", "its_parts_kJ_per_mol": {"ωB97M-V electronic energy": 252.9, "spin–orbit shift": -0.9, "PBE0-D3(BJ) zero-point energy": -15.1, "heating to 298 K": 2.4}, "PBE0-D3(BJ)_entropy_at_298_K_J_per_mol_K": 208, "ωB97M-V_Gibbs_energy_at_1_bar_kJ_per_mol": {"298 K": 177, "500 K": 133, "700 K": 88}, "D3(BJ)_dispersion's_part_of_PBE0's_value_kJ_per_mol": 21.0}, "the_broken_bond_in_PBE0-D3(BJ)": {"ligand": "iBu", "distances_Å": {"Sb–C": 2.18}, "bond_order": 0.92, "relaxed_force_constant_N_per_m": 190, "ligand's_intrinsic_charge_e": -0.21, "ligand's_Bader_charge_e": -0.34, "electronic_energy_to_part_the_unrelaxed_fragments_kJ_per_mol": 279, "their_relaxation_afterwards_kJ_per_mol": {"the rest": -3, "the ligand": -31}}, "ceilings_on_the_rate": {"method": "A rough ceiling, as no path was searched: the equilibrium constant, times the rate at which the two products would rejoin if every collision of hard spheres 5 Å across did so, and at most kT/h. A barrier to rejoining, a change of spin or the need to line up makes the real rate lower, perhaps by powers of ten. It's the forward rate alone, in the high-pressure limit, so a small molecule at a reactor's pressure can be far slower, and a surface far faster. The rates aren't checked against measurements, and an error of 10 kJ/mol changes one 8-fold at 300 °C. The methods share their entropies, whose error can be tenfold too, and isn't in the spread.", "200 °C": {"log10_of_the_rate_per_s": {"ωB97M-V": -5.6, "PBE0-D3(BJ)": -4.8, "r²SCAN-D4": -2.8, "ωB97M(2)": -6.4, "CCSD(T)": -5.9}, "spread_across_methods_in_powers_of_ten": 3.6, "in_ωB97M-V": {"set_by": "the products' parting", "ΔH_kJ_per_mol": 239, "log10_of_the_prefactor_of_exp(−ΔH/RT)_per_s": 20.8}}, "300 °C": {"log10_of_the_rate_per_s": {"ωB97M-V": -0.9, "PBE0-D3(BJ)": -0.3, "r²SCAN-D4": 1.3, "ωB97M(2)": -1.6, "CCSD(T)": -1.2}, "spread_across_methods_in_powers_of_ten": 2.9, "in_ωB97M-V": {"set_by": "the products' parting", "ΔH_kJ_per_mol": 238, "log10_of_the_prefactor_of_exp(−ΔH/RT)_per_s": 20.8}}, "400 °C": {"log10_of_the_rate_per_s": {"ωB97M-V": 2.3, "PBE0-D3(BJ)": 2.9, "r²SCAN-D4": 4.3, "ωB97M(2)": 1.8, "CCSD(T)": 2.1}, "spread_across_methods_in_powers_of_ten": 2.5, "in_ωB97M-V": {"set_by": "the products' parting", "ΔH_kJ_per_mol": 237, "log10_of_the_prefactor_of_exp(−ΔH/RT)_per_s": 20.7}}}, "species": [{"species": "Sb(iBu)3", "name": "triisobutylantimony", "formula": "C12H27Sb", "spin": "singlet", "starts_relaxed": {"by the learned potential": 48, "by DFT, until clearly higher": 2}, "in_PBE0-D3(BJ)": {"bonds_to_the_centre": [{"ligand": "iBu", "count": 2, "distances_Å": {"Sb–C": 2.18}, "bond_order": 0.92, "relaxed_force_constant_N_per_m": 190, "ligand's_intrinsic_charge_e": -0.21}, {"ligand": "iBu", "count": 1, "distances_Å": {"Sb–C": 2.17}, "bond_order": 0.93, "relaxed_force_constant_N_per_m": 198, "ligand's_intrinsic_charge_e": -0.22}], "angles_degrees": {"C–Sb–C": [93, 94]}, "centre's_charge_e": {"intrinsic": 0.64, "Bader": 1.01}, "dipole_moment_D": 0.84, "highest_filled_level_eV": -6.07, "orbital_gap_eV": 5.86, "zero_point_energy_kJ_per_mol": 958.4, "entropy_at_298_K_J_per_mol_K": 585, "strongest_harmonic_infrared_bands_[cm⁻¹,km/mol]": [[1498, 74], [3032, 124], [3099, 83], [3109, 196], [3117, 181]], "atoms_Å": "Sb 0.000 0.000 0.000; C 3.401 0.215 -1.084; C 2.517 -0.852 -1.711; C 2.607 -2.158 -0.935; C 1.078 -0.375 -1.858; H 4.442 -0.112 -1.038; H 3.364 1.145 -1.655; H 3.077 0.438 -0.063; H 2.900 -1.044 -2.722; H 2.270 -2.020 0.098; H 1.988 -2.936 -1.388; H 3.635 -2.524 -0.896; H 0.476 -1.103 -2.410; H 1.042 0.565 -2.414; C -2.412 -3.642 1.126; C -1.789 -2.256 1.238; C -2.837 -1.231 1.643; C -1.091 -1.875 -0.060; H -2.883 -3.944 2.065; H -3.180 -3.656 0.347; H -1.662 -4.393 0.867; H -1.032 -2.291 2.031; H -3.602 -1.135 0.867; H -2.397 -0.242 1.802; H -3.337 -1.521 2.569; H -1.812 -1.809 -0.882; H -0.356 -2.635 -0.335; C -1.678 3.105 0.571; C -1.480 2.648 -0.866; C -0.175 3.188 -1.433; C -1.573 1.133 -0.994; H -0.879 2.723 1.214; H -2.628 2.747 0.973; H -1.670 4.195 0.644; H -2.298 3.074 -1.462; H 0.681 2.820 -0.858; H -0.149 4.279 -1.395; H -0.034 2.884 -2.473; H -2.514 0.772 -0.574; H -1.544 0.824 -2.042"}}, {"species": "Sb(iBu)2", "name": "diisobutylantimony", "formula": "C8H18Sb", "spin": "doublet", "⟨S²⟩_in_ωB97M-V": 0.754, "starts_relaxed": {"by the learned potential": 32, "by DFT, until clearly higher": 3}, "in_PBE0-D3(BJ)": {"bonds_to_the_centre": [{"ligand": "iBu", "count": 2, "distances_Å": {"Sb–C": 2.176}, "bond_order": 0.95, "relaxed_force_constant_N_per_m": 190, "ligand's_intrinsic_charge_e": -0.21}], "angles_degrees": {"C–Sb–C": [95]}, "centre's_charge_e": {"intrinsic": 0.42, "Bader": 0.67}, "centre's_intrinsic_spin_population": 1.0, "dipole_moment_D": 1.19, "highest_filled_level_eV": -5.44, "orbital_gap_eV": 3.11, "zero_point_energy_kJ_per_mol": 637.1, "entropy_at_298_K_J_per_mol_K": 480, "strongest_harmonic_infrared_bands_[cm⁻¹,km/mol]": [[3032, 102], [3043, 42], [3098, 53], [3106, 63], [3116, 154]], "atoms_Å": "Sb 0.000 0.000 0.000; C 0.321 3.011 -1.843; C 1.526 2.084 -1.819; C 2.806 2.860 -2.105; C 1.643 1.339 -0.494; H 0.398 3.761 -1.050; H -0.613 2.464 -1.688; H 0.247 3.539 -2.796; H 1.400 1.345 -2.620; H 3.675 2.199 -2.123; H 2.751 3.374 -3.068; H 2.977 3.615 -1.332; H 1.724 2.049 0.334; H 2.551 0.729 -0.477; C 1.418 -2.279 -3.648; C 1.468 -1.669 -2.252; C 1.958 -2.693 -1.239; C 0.104 -1.103 -1.874; H 2.396 -2.660 -3.950; H 0.711 -3.112 -3.678; H 1.098 -1.544 -4.390; H 2.190 -0.845 -2.276; H 2.934 -3.092 -1.522; H 1.260 -3.532 -1.173; H 2.048 -2.261 -0.239; H -0.632 -1.908 -1.796; H -0.255 -0.422 -2.651"}}, {"species": "iBu", "name": "isobutyl radical", "formula": "C4H9", "smiles": "[CH2]C(C)C", "spin": "doublet", "⟨S²⟩_in_ωB97M-V": 0.753}], "run_times": ["search over shapes, conformers and spins, with the learned potential OrbMol-v2, 3 runs (13 to 40 atoms): 25 to 449 s each on 4 vCPUs (AMD EPYC, Intel Xeon).", "PBE0-D3(BJ) relaxations and vibrations, in the DFT code, 2 runs (27 to 40 atoms): 396 to 492 s each on 16 vCPUs (AMD EPYC).", "single points in four functionals, with PBE0's charges and bond orders, in the DFT code, 2 runs (27 to 40 atoms): 152 to 289 s each on 16 vCPUs (AMD EPYC).", "PBE0-D3(BJ) relaxations and vibrations, in the DFT code (13 atoms): 43 s on 4 vCPUs (AMD EPYC).", "single points in four functionals, with PBE0's charges and bond orders, in the DFT code (13 atoms): 35 s on 4 vCPUs (AMD EPYC).", "PBE0 single points without and with spin–orbit coupling, in the DFT code (40 atoms): 22 s on 16 vCPUs (AMD EPYC).", "CCSD(T) in a triple-zeta basis, and MP2 in a quadruple-zeta one, in the DFT code, 2 runs (27 to 40 atoms): 76 to 78 s each on one H200.", "PBE0 single points without and with spin–orbit coupling, in the DFT code (27 atoms): 126 s on 8 vCPUs (AMD EPYC).", "PBE0 single points without and with spin–orbit coupling, in the DFT code (13 atoms): 27 s on 4 vCPUs (AMD EPYC).", "CCSD(T) in a triple-zeta basis, and MP2 in a quadruple-zeta one, in the DFT code (13 atoms): 80 s on 8 vCPUs (AMD EPYC).", "PBE0-D3(BJ) single points of the two unrelaxed fragments, in the DFT code (27 atoms): 21 s on 16 vCPUs (Intel Xeon)."]}